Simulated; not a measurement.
{"material": "amorphous Si₃₃H₂₈N₂₈C₁₁ at 2.725 g/cm³", "nominal_atomic_percent": {"C": 11.0, "H": 28.0, "N": 28.0, "Si": 33.0}, "how_its_cells_were_made": "Learned potentials (NEPs) cooled 6 melts of about 124 atoms (starting temperature 3800 to 4000 K) at 8.6 to 34 K/ps, at the stated density. Of several coolings of each, the amorphous one of lowest energy was annealed by the learned potential PET-MAD. The amorphous ones were 1 from NEP89 and 5 from the NEP fitted to PBEsol. VASP, in r²SCAN+rVV10 without spin, then relaxed each glass's atoms at 0 K. Springs hindered gas molecules from forming while it was hot. The density is an input. So fast a quench leaves far more dangling bonds than a real film has, and the composition may really crystallise or unmix.", "cell": "Number 3 of 6. One cell's values scatter about the glass's.", "atoms_in_the_cell": {"C": 14, "H": 35, "N": 35, "Si": 41}, "structure": {"method": "A learned potential's quench, last relaxed in r²SCAN+rVV10 by our DFT code.", "cubic_cell_side_angstrom": 10.399, "positions_angstrom": {"C": [[4.23, 9.66, 9.32], [0.97, 5.94, 8.13], [5.81, 5.09, 9.69], [7.34, 3.86, 2.26], [7.02, 0.25, 9.24], [2.05, 8.16, 6.67], [8.11, 0.56, 3.83], [9.54, 3.86, 6.28], [7.5, 3.06, 8.21], [1.89, 3.45, 4.2], [5.11, 2.21, 10.34], [4.81, 1.86, 7.81], [7.83, 8.14, 5.72], [9.69, 8.05, 3.11]], "H": [[8.39, 3.02, 8.84], [9.95, 8.8, 7.43], [7.47, 1.35, 1.18], [7.37, 9.06, 2.0], [1.24, 8.87, 6.54], [1.42, 5.27, 2.18], [5.83, 9.9, 2.48], [9.72, 0.17, 8.68], [8.86, 10.22, 4.14], [0.68, 7.88, 1.37], [1.43, 9.42, 3.3], [4.52, 2.88, 7.54], [9.0, 8.46, 0.41], [9.59, 5.08, 0.93], [7.8, 3.07, 2.85], [8.65, 3.19, 0.38], [6.53, 5.0, 0.1], [10.07, 6.8, 10.27], [0.9, 0.29, 1.58], [0.36, 0.2, 6.7], [8.51, 1.48, 4.27], [9.25, 10.14, 1.37], [10.39, 8.88, 3.0], [4.17, 9.71, 4.31], [2.61, 9.08, 4.0], [7.06, 3.38, 1.32], [9.96, 1.31, 10.29], [2.73, 8.45, 5.87], [0.04, 1.83, 4.98], [9.54, 1.87, 2.25], [10.29, 9.15, 5.43], [7.1, 0.02, 10.3], [0.99, 9.46, 9.63], [10.31, 7.17, 2.92], [5.06, 8.13, 6.08]], "N": [[8.3, 5.77, 8.05], [4.88, 4.44, 4.38], [3.58, 8.89, 4.25], [5.4, 2.32, 2.9], [3.9, 6.78, 8.4], [2.98, 9.01, 1.49], [7.74, 6.56, 1.71], [3.17, 1.24, 1.63], [9.51, 8.14, 8.07], [6.78, 2.79, 5.38], [2.87, 0.09, 7.3], [5.45, 10.24, 1.59], [0.75, 3.01, 1.41], [4.21, 1.25, 5.03], [3.29, 3.89, 1.13], [5.82, 7.46, 3.38], [5.32, 7.65, 0.57], [2.23, 1.83, 9.66], [2.87, 5.53, 6.05], [10.29, 6.48, 5.48], [5.08, 5.34, 1.83], [6.79, 0.23, 4.4], [5.58, 9.78, 6.72], [1.59, 2.54, 6.99], [6.46, 7.77, 8.46], [2.61, 6.4, 0.37], [0.13, 3.6, 9.09], [5.65, 4.92, 6.97], [3.09, 4.19, 8.91], [1.47, 8.56, 9.45], [8.27, 0.82, 6.6], [5.03, 7.15, 5.67], [7.45, 5.5, 4.91], [3.1, 6.18, 3.38], [9.69, 4.73, 3.38]], "Si": [[8.47, 8.13, 1.74], [6.69, 7.06, 4.83], [8.38, 10.31, 8.08], [1.74, 3.08, 8.59], [0.21, 7.31, 9.01], [7.2, 9.92, 5.99], [4.33, 6.02, 6.86], [0.68, 3.04, 5.61], [2.57, 5.78, 9.1], [4.5, 9.15, 0.69], [9.52, 7.99, 4.96], [1.96, 7.95, 0.72], [3.16, 4.8, 4.52], [6.04, 6.75, 1.84], [2.14, 0.01, 2.37], [2.54, 1.45, 4.33], [8.61, 5.12, 2.04], [4.4, 3.88, 10.12], [1.39, 6.48, 6.44], [1.64, 0.89, 6.43], [2.85, 8.97, 8.18], [6.28, 1.89, 8.94], [6.2, 4.38, 5.44], [4.86, 1.43, 1.57], [9.84, 4.78, 7.95], [7.96, 7.56, 7.59], [5.59, 4.03, 2.81], [3.31, 5.5, 1.72], [5.79, 1.65, 4.43], [6.86, 4.76, 8.22], [10.02, 2.76, 0.11], [5.38, 6.86, 9.44], [9.2, 5.14, 5.01], [4.23, 7.38, 4.01], [8.08, 2.52, 6.52], [5.91, 9.44, 8.42], [2.3, 2.48, 0.91], [3.84, 1.18, 9.26], [8.52, 0.84, 2.04], [4.39, 0.63, 6.61], [0.79, 4.07, 2.79]]}}, "density": {"method": "It's an input.", "g_per_cm3": 2.72}, "pressure": {"method": "The static pressure at that density, in r²SCAN+rVV10 by our DFT code.", "known_error": "It was within 1.5 GPa of VASP's in 19 films. It depends on the quench, and isn't a prediction of a deposited film's stress.", "gpa": 5.9}, "thermal_conductivity": {"method": "Calculated by the harmonic theory of Allen and Feldman, in r²SCAN+rVV10 without spin, by our plane-wave PAW DFT code. That relaxed the cell's atoms again at its volume, to 0.003 eV/Å, and found its force constants by perturbation theory, at 500 eV and the k-point (¼, ¼, ¼). They were interpolated to 4×4×4 wavevectors, with the long-ranged forces of the Born charges. A mode's diffusivity sums its couplings to the others by the heat flux, and we gave that sum's delta function a Gaussian's standard deviation of 1.9 meV, which is four spacings of the lower half of the modes. The modes have Bose–Einstein statistics, and the structure is frozen at every temperature. Anharmonicity, the long free paths of sound waves, any electrons' heat and a film's interfaces are left out.", "known_error": "It failed its check, and can read far too low. For 17 films of silicon nitride, silicon and carbon at room temperature, it gave a median 0.7 of the measured value, and 0.4 to 1.0 for eight in ten. It told them apart no better than one constant does. Hydrogenated silicon came out at a third of the measured value, and a bulk diamond-like carbon at under a tenth. Three carbon films read 0.8 to 1.5 at room temperature, and 0.4 to 0.9 at 100 K.", "cautions": ["Some of these results are doubtful; see the notes after them."], "at_300_k_w_per_m_k": 1.1, "along_x_y_and_z_at_300_k_w_per_m_k": [1.07, 1.07, 1.17], "by_temperature_w_per_m_k": {"100 K": 0.419, "150 K": 0.662, "200 K": 0.848, "250 K": 0.991, "300 K": 1.1, "400 K": 1.26, "500 K": 1.35, "600 K": 1.41}, "notes_on_the_results": {"cautions": ["In this cell, halving or doubling the Gaussian changes the value at 100 K by 14%."]}}, "dielectric_response": {"method": "Perturbation theory in r²SCAN+rVV10 by our DFT code, on a shifted 2×2×2 mesh, with the ions' part from the harmonic modes at Γ. One soft mode can dominate that part in a cell.", "known_error": "These weren't checked against measurements, and defect levels in a quenched cell's gap can inflate them. In 16 cells the electronic constant was a median 7% above that of a method in VASP, and the static one 11%.", "electronic_dielectric_constant": 4.78, "static_dielectric_constant": 10.2, "mean_born_charges_e": {"C": -1.91, "H": -0.13, "N": -2.56, "Si": 2.95}}, "run_times": ["r²SCAN+rVV10 relaxation, perturbation theory with a field and Allen–Feldman sums in our DFT code (125 atoms): 834 s on 16 vCPUs (AMD EPYC)."]}